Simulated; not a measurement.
{"formula": "Na2LiMnBr6", "space_group": "P1", "property": "effective masses", "method": {"name": "r²SCAN+U+rVV10 without spin–orbit coupling or phonons, as the bare bands' conductivity masses, averaged over each edge's carriers at 300 K", "program": "The DFT code and BoltzTraP2 26.3.1"}, "notes": ["A carrier's mass is the harmonic mean over directions.", "The distance to the next band is the least at one k-point, among the states within 0.1 eV of the edge.", "A density-of-states mass is that of one band with both spins which would hold as many carriers.", "The moments are held in their order, which a real crystal may have lost at 300 K. Another order, even of nearly the same energy, can halve or double a heavy mass.", "These masses can depend strongly on the U, and with the same U two codes differed by a quarter in one of our tests. Real carriers in such a crystal may hop as small polarons, which are left out.", "Coordinates of k are in the reciprocal axes of the conventional cell.", "The remaining notes are on the crystal's structure and ground state.", "In our tests on five chlorides and bromides, the gap in r²SCAN with a U was up to 1.5 eV too narrow.", "r²SCAN+U+rVV10 can choose the wrong magnetic order, or give one to a crystal that really has none."], "caution": "Some of these results are doubtful; see the notes after them.", "structure": {"cell": {"a": 6.911, "b": 7.149, "c": 7.06, "alpha": 63.92, "beta": 62.19, "gamma": 62.54}, "sites": [["Na", "1a", 0, 0, 0], ["Na", "1a", 0.476, 0.5328, 0.4713], ["Li", "1a", 0.2545, 0.1595, 0.2766], ["Mn", "1a", 0.7881, 0.6114, 0.7915], ["Br", "1a", 0.0436, 0.8679, 0.4263], ["Br", "1a", 0.1475, 0.3756, 0.9005], ["Br", "1a", 0.4418, 0.8416, 0.6712], ["Br", "1a", 0.553, 0.337, 0.1598], ["Br", "1a", 0.6659, 0.8455, 0.0301], ["Br", "1a", 0.8981, 0.3546, 0.575]], "relaxed_in": "r²SCAN+U+rVV10 (U = 1.7 eV on Mn)", "starting_structure": "a calculated one from the Alexandria database"}, "values": {"electron_mass_mₑ": 5.4, "electron_masses_by_direction_mₑ": {"at 5° from [1−10]": 2.9, "at 10° from [111]": 5.6, "at 24° from [11−1]": 29}, "electron_density_of_states_mass_mₑ": 6.2, "effective_density_of_conduction_states_at_300_K_per_cm3": 3.9e+20, "conduction_bottom_at": "zone-boundary point k = (0.5, 0, 0)", "distance_to_the_next_conduction_band_of_its_spin_eV": 4.93, "distance_to_the_conduction_bottom_of_the_other_spin_eV": 2.96, "hole_mass_mₑ": 2.5, "hole_masses_by_direction_mₑ": {"at 16° from [01−1]": 1.1, "at 20° from c": 4.2, "at 13° from the normal to the bc plane": 9.3}, "hole_density_of_states_mass_mₑ": 2.0, "effective_density_of_valence_states_at_300_K_per_cm3": 6.8e+19, "valence_top_at": "Γ", "distance_to_the_next_valence_band_of_its_spin_eV": 0.25, "distance_to_the_valence_top_of_the_other_spin_eV": 0.33}, "ground_state": {"method": "r²SCAN+U+rVV10", "program": "dft", "energy_above_hull_meV_per_atom": 70, "magnetic_order": "ferromagnetic"}, "notes_on_the_results": {"notes": ["The gap of these bands, 0.35 eV, is well under HSE06's, 1.04, so their edges may be other states than the real ones, or have other shapes.", "The real crystal may be a metal, without these band edges."], "on_the_method": {"known_error": "We have no test on magnets or on bands as narrow as its electrons', whose masses depend strongly on the functional and the U, and whose real carriers often hop as small polarons."}}, "run_times": {"this_property": ["r²SCAN+U+rVV10 single point with band energies, 6 runs (10 atoms, 192 k-points, spin-polarised): from 23 s (bands at 1 k-point) to 88 s (bands at 320 k-points) on 16 vCPUs (Intel Xeon), summing to 5.3 min.", "BoltzTraP2, band interpolation and Boltzmann transport (10 atoms, 7 bands, 650 irreducible k-points): 12 s on 4 vCPUs (AMD EPYC).", "Together these used 85 vCPU-minutes."]}}